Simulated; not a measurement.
{"formula": "EuCoOS", "space_group": "P6_3mc", "property": "optical response and colour of a metal", "method": {"name": "r²SCAN", "program": "dft", "known_error": "In our tests on 21 metals, its reflectance near 633 nm missed the measured one by 4 percentage points in the median, but by 19 to 28 in copper, TiN and AuAl₂, and in an earlier test by 38 in VN."}, "notes": ["The spectrum is that of independent particles, without local fields or spin–orbit coupling. The free electrons' damping isn't calculated, but taken as 0.1 eV. The transitions between bands are smeared by 0.1 eV, and their lifetimes, which would smooth peaks and dips, are left out.", "A reflectance is a flat surface's at normal incidence, and the colour is that of its mirror reflection in daylight. They and ε are means over polarisations. The film is free-standing and has that mean ε, and the sunlight is AM1.5G. The sphere is far smaller than the wavelength, and a value for a range is a mean over photon energy. The dip is the lowest clear local minimum from 390 to 750 nm, and its place is only rough.", "These are the figures of the magnetic order that is given, and can change much with that order. The plasma energy and colour can be far off if the moments are false. r²SCAN misplaces the f levels of Eu, so the transitions from or to them are unreliable.", "The lowest plasmon is taken as the first energy at which ε₁ rises through zero with an ε₂ under 2, or under 5 if that zero is sharp. The strongest peak of energy loss can lie far higher. Over 8 eV ε₁ often grazes zero, so the plasmon can be many eV wide, and another zero could have counted. Its energy hasn't been tested against measurement.", "The remaining notes are on the crystal's structure and ground state.", "r²SCAN can make the volume of a compound of divalent Eu 5% too small.", "r²SCAN can give a metal moments that are too large, or that the real one lacks, and can choose the wrong order."], "caution": "The crystal's structure or ground state is in some doubt; see the notes after the results.", "structure": {"cell": {"a": 3.851, "c": 10.724}, "sites": [["Eu", "2b", "1/3", "2/3", 0], ["Co", "2a", 0, 0, 0.2405], ["O", "2a", 0, 0, 0.0652], ["S", "2b", "1/3", "2/3", 0.3079]], "relaxed_in": "r²SCAN", "starting_structure": "a calculated one from the Open Quantum Materials Database"}, "values": {"unscreened_plasma_energy_of_free_electrons_eV": 0.56, "polarisation_of_plasmon_and_onset": "none, as they are those of the mean ε", "lowest_plasmon_eV": 14.56, "interband_onset_eV": null, "reflectance_percent": {"450 nm": 14, "550 nm": 12, "633 nm": 15, "650 nm": 15}, "permittivity_at_633_nm": {"ε1": 3.2, "ε2": 2.7}, "dip_in_reflectance": {"wavelength_nm": 560, "reflectance_percent": 12}, "interband_ε2": {"0.5 eV": 21, "0.75 eV": 14, "1 eV": 9.2, "1.25 eV": 4.5, "1.5 eV": 3.5, "2 eV": 2.7, "3 eV": 1.5, "5 eV": 4.4}, "colour_CIELAB": {"L*": 43, "a*": 3, "b*": -4, "C*": 5}, "sunlight_absorbed_by_an_opaque_piece_percent": 77, "daylight_through_a_10_nm_film_percent": 80, "width_of_hyperbolic_range_eV": 0.0, "absorption_of_a_small_sphere_in_water_um2_per_um3": {"400 to 700 nm": 8.2, "700 to 1350 nm": 13}, "mean_interband_ε2_from_800_to_2500_nm": 9.7}, "ground_state": {"method": "r²SCAN", "program": "dft", "energy_above_hull_meV_per_atom": 0, "magnetic_order": "ferrimagnetic"}, "notes_on_the_results": {"notes": ["The free electrons' plasma energy is 0.56 eV (0.5 across c and 0.6 along c). The mean ε₁ first rises through zero at 1.17 eV, but with an ε₂ of 5.7 that is too damped to count as a plasmon. The lowest zero that is sharp, or has little loss, is the plasmon at 14.56 eV.", "Up to 8 eV, the mean ε₂ of the transitions between bands has local peaks of 2.1 at 3.4 eV, 5.7 at 4.8 eV and 5.8 at 5.7 eV. It is already over 1 at 0.3 eV, the lowest energy that is looked at, so no onset is given. A clear window, in which it stays under 1 just above the plasmon, is looked for only where the plasmon lies under 5 eV.", "At 633 nm, depending on the polarisation, it reflects 17% across c and 12% along c, a contrast of 5 points.", "Between 0.5 and 5 eV, a small sphere of it in water absorbs with its most prominent peak at 1.21 eV, where its cross-section for each volume is 16 μm² per μm³ and ε is −1.5 + 5.8i for the polarisation that absorbs most. By 5 eV that cross-section has risen further, to 27. The sphere's plasmon needs ε₁ near −3.5 and a small ε₂.", "From 0.89 eV to 1.37 eV, ε₁ is negative for one polarisation and positive for another. But to count as hyperbolic it has to be larger in size than ε₂ in both, and no such range is 0.05 eV wide. Within that stretch it comes nearest at 1.21 eV, where ε is 1.3 + 4.7i across c and −1.5 + 5.8i along c.", "The remaining notes are on the crystal's structure and ground state.", "r²SCAN puts europium's filled 4f states too high, which often closes a gap, and then makes its magnetic order unreliable. In that functional the crystal's electrons nearly fill whole bands, so the real one may well be a semiconductor."]}, "run_times": {"this_property": ["r²SCAN single point with independent-particle optics (8 atoms, 845 k-points, 127 bands, k·p interpolation between the k-points, spin-polarised): 2.6 min on 4 vCPUs (Intel Xeon)."]}}